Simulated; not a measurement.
{"formula": "Ca2Pt3AlSi4", "space_group": "P-4m2", "property": "plasma frequency and Fermi velocity", "method": {"name": "r²SCAN", "program": "The DFT code and BoltzTraP2 26.3.1", "known_error": "In our tests on 28 metals, its plasma frequencies missed the measured ones by 13% in the median and were mostly too high, most of all in the magnets Fe and FeSn, at 1.7 and 2.6 times the measured."}, "notes": ["BoltzTraP2 interpolated the bands from 765 irreducible k-points. The sums over the Fermi surface are at 300 K, without spin–orbit coupling. The plasma frequency is Drude's, unscreened. All electrons are taken to have one mean free path λ, which isn't calculated. Correlations that make electrons heavier are left out."], "values": {"plasma_frequency_eV": 5.17, "rms_fermi_velocity_1e5_m_per_s": 7.27, "resistivity_times_mean_free_path_1e-16_ohm_m2": 13.8, "lowest_plasma_frequency_eV": 3.92, "highest_plasma_frequency_eV": 5.69, "resistivity_times_mean_free_path_along_best_axis_1e-16_ohm_m2": 11.8, "resistivity_times_mean_free_path_along_worst_axis_1e-16_ohm_m2": 20.9}, "structure": {"cell": {"a": 4.106, "c": 10.365}, "sites": [["Ca", "2g", 0, 0.5, 0.2528], ["Pt", "1a", 0, 0, 0], ["Pt", "2g", 0, 0.5, 0.6241], ["Al", "1b", 0.5, 0.5, 0], ["Si", "1c", 0.5, 0.5, 0.5], ["Si", "1d", 0, 0, 0.5], ["Si", "2g", 0, 0.5, 0.8561]], "relaxed_in": "r²SCAN", "starting_structure": "a calculated one from the Alexandria database"}, "ground_state": {"method": "r²SCAN", "program": "dft", "energy_above_hull_meV_per_atom": 20, "magnetic_order": "none"}, "notes_on_the_results": {"notes": ["The plasma frequency is 5.69 eV in the ab plane and 3.92 along c, with a root mean square of 5.17. On their own k-mesh, these sums have 0.34 states per eV and atom at the Fermi level.", "The resistivity times λ is 11.8 × 10⁻¹⁶ Ω m² in the ab plane and 20.9 along c, with a harmonic mean of 13.8."]}, "run_times": {"this_property": ["r²SCAN single point with band energies (10 atoms, 256 k-points, bands at 50 k-points): 21 s on 4 vCPUs (AMD EPYC).", "r²SCAN single point with band energies, 6 runs (10 atoms, 256 k-points): from 11 s (bands at 126 k-points) to 20 s (bands at 765 k-points) on 16 vCPUs (AMD EPYC), summing to 85 s.", "BoltzTraP2, band interpolation and Boltzmann transport, 4 runs (10 atoms, 6 bands): from 6 s (50 irreducible k-points) to 10 s (765 irreducible k-points) on 4 vCPUs (AMD EPYC), summing to 31 s.", "Together these used 26 vCPU-minutes."]}}